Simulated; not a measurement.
{"film": "amorphous Ga–Zn oxide (Ga:Zn = 1:5)", "defect": "an oxygen vacancy", "method": "Plane-wave PAW DFT in VASP 6.6.1, with the potentials In_d, Ga_d_GW, Zn, O and H, at 450 eV, in a periodic amorphous cell of about 72 metal atoms, made self-consistent at the one k-point (¼, ¼, ¼). Each run begins with a rough one in PBEsol, which in a charged cell gives a BRMIX warning, as it starts from neutral atoms. Every run is a single point at a structure that r²SCAN relaxed in our DFT code, in a cell that a learned potential had quenched. A defect's structure is a minimum from a search about one site. It needn't be the lowest there, nor its charge the stable one. The cell has one defect for about 100 O, and a uniform background cancels any charge. Its O are matched to the perfect film's by the least movement, which also names any vacant site, and a distance from the defect is from the nearest of that site and its H. The O K edge is the absorption of X-rays by one O's 1s electron, in the dipole approximation, as the mean of three polarisations. The cell is made self-consistent, without spin, with a whole 1s electron or half of one taken from that O and from the cell, in the meta-GGA r²SCAN or LAK. With that density held, the empty levels are found at four special k-points. A line's energy is its level, plus the cost in total energy of the whole hole in the same functional, plus one constant for each method, which puts crystalline ZnO's highest peak at 537.6 eV, the median of seven published spectra, which span 1.1 eV. Lines are Gaussians, 1 eV wide at half height, and there are no vibrations or excitations of a second electron. Everything is for 528 to 548 eV. The edge is where the cross-section first reaches 0.25 Mb, the mean energy is weighted by it, and a peak is a maximum that stands out by 3% of the highest. An initial-state shift is the depth of r²SCAN's 1s level with no hole, less the mean in the perfect cell. For that, the levels of the half of the atoms that lie furthest from the defect are aligned with the perfect cell's. The O is the hydroxyl's, or at a vacancy the one within 4 Å whose level the vacancy changes most, up or down. It's compared with the O at the same site of the perfect film. A film's spectrum would be the mean over all its O. The initial-state shifts aren't corrected for the charged defect's periodic images or background. In, Ga and Zn count as bonded to O within 2.65, 2.35 and 2.5 Å, and to H within 2.45, 2.2 and 2.25, and H to O within 1.3.", "film's_making": "The film is modelled by 7 cubic, periodic and stoichiometric cells of 150 atoms, with no surface and no hydrogen of their own. A learned potential cooled each from a melt, at 30 K/ps from 1,900 to 700 K, at no pressure. Most compositions were cooled more slowly, but those like this one then tend to crystallise. 1 more of this film's cells was dropped for beginning to crystallise. r²SCAN relaxed the cells to zero pressure, though a cube keeps a shear stress of about 1 GPa, and aged them: it put a vacancy (neutral, and +2) or a proton at each O, or a hydride beside each metal atom, relaxed, undid that and relaxed again, and kept any form that was over 0.04 eV lower with no O–O or metal–metal bond. A wider search can still find lower ones. A sputtered or ALD film isn't made so, and its structure may differ.", "known_errors": "At three sites in r²SCAN with a whole hole, a 3×3×3 mesh in place of the four k-points changed the cross-section by 1% on average, and moved the edge and peaks by at most 0.1 eV, though a faint peak can come or go. No larger cell was tried, and no second code has repeated a spectrum.", "lab_check": "Six measured peaks of crystalline β-Ga₂O₃, In₂O₃ and Mg(OH)₂ were compared with our nearest ones. On the scale that we had fixed beforehand, from the highest peaks of ZnO and MgO, r²SCAN's with a whole hole were 1.0 eV off on average, or 30% of the peaks' spacing, which misses our bar of 15%. That matched different peaks of MgO, so after seeing the spectra we set the scale here on ZnO alone. On it the miss is 0.5 eV (15%) with a whole hole in either functional, which is no fresh test. Half a hole does as well on the oxides, but gives no separate first peak in the hydroxide. The heights weren't checked, and we found no measured spectrum of a film like these or of a defect.", "series": "O K edges: oxygen vacancies in amorphous Ga–Zn oxide (Ga:Zn = 1:5)", "cell": {"name": "cell 5, site 116", "atoms_with_no_defect": "Ga12 Zn60 O78", "side_Å": 12.34, "film's_density_g/cm³": 5.27}, "charge": "+2", "metals_about_the_vacant_site_in_the_perfect_film": "GaZn3", "atoms_within_4_Å_of_the_defect_or_described_below,_by_their_numbers_in_this_cell,_xyz_in_Å": "the vacant site: 0.00 0.00 0.00; Zn 49: 1.91 -1.29 -0.26; Zn 21: 0.20 1.21 2.02; Zn 68: -0.49 2.36 -0.79; O 146: 0.50 2.64 0.75; O 126: -1.76 0.99 2.06; O 96: 1.64 -1.20 -2.14; O 141: 0.98 -2.84 0.33; O 136: 1.43 -0.17 2.68; Ga 1: -0.84 -2.97 0.09; O 122: -1.54 -2.26 -1.48; O 108: -0.18 1.83 -2.54; O 78: -1.77 -2.19 1.43; O 114: 3.32 -0.38 0.59; Zn 25: -2.86 -0.62 1.75; Zn 24: 1.08 0.48 -3.23; Zn 60: -0.27 -1.89 -2.89; O 98: -2.39 2.58 -0.58; Zn 23: -3.36 -1.52 -1.28; Zn 34: -3.63 1.14 -1.07; Zn 66: -1.80 0.96 -3.40; Zn 28: -2.58 2.69 1.41", "about_this_form": ["The film doesn't go back once this defect is undone, so its changes include a lasting rearrangement."], "O": "atom 141", "is": "the most changed O within 4 Å", "neighbours_(and_how_many_O_each_metal_has)": "Ga at 1.84 Å (4 O), Zn at 1.91 Å (3 O), Zn at 1.99 Å (4 O)", "from_the_defect_Å": 3.03, "in_the_perfect_film": "Ga at 1.83 Å (4 O), Zn at 1.92 Å (4 O), Zn at 2.01 Å (4 O)", "moved_from_there_Å": 0.23, "initial-state_shift_in_r²SCAN_eV": 0.53, "of_which_the_change_from_the_perfect_film_eV": 0.85, "absorption_in_the_perfect_film": {"cross-section_in_Mb_at_every_0.5_eV_from_528_eV": {"r²SCAN, whole hole": "0.00 0.00 0.00 0.00 0.00 0.01 0.04 0.11 0.25 0.44 0.61 0.71 0.78 0.87 0.96 1.06 1.18 1.22 1.09 0.80 0.62 0.54 0.49 0.47 0.44 0.40 0.39 0.43 0.45 0.42 0.42 0.42 0.38 0.33 0.33 0.33 0.32 0.34 0.37 0.37 0.38", "r²SCAN, half a hole": "0.00 0.00 0.00 0.00 0.01 0.03 0.07 0.15 0.26 0.40 0.53 0.61 0.68 0.78 0.91 1.00 1.17 1.45 1.39 1.15 0.94 0.76 0.69 0.63 0.55 0.52 0.57 0.60 0.57 0.55 0.55 0.49 0.43 0.41 0.39 0.37 0.38 0.40 0.40 0.43 0.43", "LAK, whole hole": "0.00 0.00 0.00 0.00 0.00 0.01 0.05 0.13 0.28 0.45 0.59 0.69 0.78 0.88 0.94 1.03 1.14 1.17 1.05 0.78 0.59 0.52 0.48 0.45 0.42 0.39 0.38 0.42 0.44 0.42 0.40 0.41 0.37 0.33 0.32 0.32 0.32 0.34 0.36 0.37 0.37"}, "peaks_in_eV_(and_Mb)": {"r²SCAN, whole hole": "536.4 (1.22), 541.9 (0.45)", "r²SCAN, half a hole": "536.6 (1.48), 541.4 (0.60)", "LAK, whole hole": "536.4 (1.17), 541.9 (0.44)"}, "edge_eV": {"r²SCAN, whole hole": 531.99, "r²SCAN, half a hole": 531.95, "LAK, whole hole": 531.93}, "mean_energy_eV": {"r²SCAN, whole hole": 538.48, "r²SCAN, half a hole": 538.81, "LAK, whole hole": 538.45}}, "absorption_with_the_defect": {"cross-section_in_Mb_at_every_0.5_eV_from_528_eV": {"r²SCAN, whole hole": "0.00 0.00 0.00 0.00 0.00 0.00 0.02 0.09 0.21 0.42 0.65 0.83 0.93 0.97 0.99 1.05 1.12 1.07 0.93 0.82 0.67 0.55 0.51 0.44 0.34 0.30 0.33 0.37 0.38 0.43 0.47 0.47 0.47 0.45 0.40 0.35 0.33 0.31 0.34 0.36 0.38", "r²SCAN, half a hole": "0.00 0.00 0.00 0.00 0.00 0.01 0.05 0.13 0.26 0.42 0.56 0.70 0.84 0.92 0.95 1.05 1.19 1.29 1.35 1.19 0.92 0.79 0.69 0.53 0.42 0.42 0.43 0.44 0.49 0.54 0.56 0.57 0.56 0.52 0.45 0.41 0.37 0.39 0.42 0.42 0.42", "LAK, whole hole": "0.00 0.00 0.00 0.00 0.00 0.01 0.05 0.13 0.26 0.45 0.63 0.78 0.89 0.98 1.01 1.04 1.07 1.01 0.87 0.77 0.63 0.52 0.49 0.42 0.32 0.29 0.32 0.36 0.37 0.40 0.44 0.46 0.45 0.44 0.39 0.35 0.33 0.32 0.34 0.36 0.38"}, "peaks_in_eV_(and_Mb)": {"r²SCAN, whole hole": "536.1 (1.12), 543.3 (0.47)", "r²SCAN, half a hole": "536.9 (1.35), 543.5 (0.57)", "LAK, whole hole": "536.0 (1.07), 543.5 (0.46)"}, "edge_eV": {"r²SCAN, whole hole": 532.12, "r²SCAN, half a hole": 531.96, "LAK, whole hole": 531.96}, "mean_energy_eV": {"r²SCAN, whole hole": 538.51, "r²SCAN, half a hole": 538.79, "LAK, whole hole": 538.46}}, "change_from_the_perfect_film_eV": {"edge": {"r²SCAN, whole hole": 0.12, "r²SCAN, half a hole": 0.01, "LAK, whole hole": 0.03}, "mean energy": {"r²SCAN, whole hole": 0.02, "r²SCAN, half a hole": -0.02, "LAK, whole hole": 0.0}}, "run_times": ["r²SCAN ground state, with core levels and field gradients, in VASP, 2 runs (149 to 150 atoms): 360 to 395 s each on 16 vCPUs (AMD EPYC, Intel Xeon).", "r²SCAN single point with a core hole, and its absorption at that density, in VASP, 2 runs (149 to 150 atoms): 1,302 to 1,736 s each on 16 vCPUs (AMD EPYC).", "r²SCAN single point with half a core hole, and its absorption at that density, in VASP, 2 runs (149 to 150 atoms): 1,262 to 1,651 s each on 16 vCPUs (Intel Xeon).", "LAK single point with a core hole, and its absorption at that density, in VASP, 2 runs (149 to 150 atoms): 1,275 to 1,594 s each on 16 vCPUs (AMD EPYC).", "LAK ground state, with core levels and field gradients, in VASP, 2 runs (149 to 150 atoms): 317 to 449 s each on 16 vCPUs (AMD EPYC, Intel Xeon)."]}